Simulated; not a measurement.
{"formula": "AgPb2MnCl8", "space_group": "P2/m", "property": "band gap", "method": {"name": "HSE06, without phonons or spin–orbit coupling", "program": "dft", "known_error": "In our tests HSE06 left no gap in two magnets that are measured to have one of about 1 eV or more."}, "notes": ["The calculation keeps the crystal's symmetry, so it could miss a gap that needs orbitals or charges to order, or atoms to pair.", "The remaining notes are on the crystal's structure and ground state.", "r²SCAN+U+rVV10 can choose the wrong magnetic order, or give one to a crystal that really has none."], "caution": "The crystal's structure or ground state is in some doubt; see the notes after the results.", "structure": {"cell": {"a": 6.123, "b": 8.134, "c": 6.433, "beta": 90.2}, "sites": [["Ag", "1a", 0, 0, 0], ["Pb", "2l", 0.5, 0.2497, 0.5], ["Mn", "1b", 0, 0.5, 0], ["Cl", "2m", 0.2327, 0, 0.6858], ["Cl", "2n", 0.2367, 0.5, 0.6699], ["Cl", "4o", 0.2262, 0.2738, 0.1451]], "relaxed_in": "r²SCAN+U+rVV10 (U = 1.7 eV on Mn)", "starting_structure": "a calculated one from the Alexandria database"}, "values": {"band_gap_eV": 0.0, "sizes_of_the_largest_moments_within_atomic_spheres_μB": {"Mn": 4.44, "Ag": 0.34, "Cl": 0.11}}, "ground_state": {"method": "r²SCAN+U+rVV10", "program": "dft", "energy_above_hull_meV_per_atom": 74, "band_gap_eV": 0.0, "band_gap_with_spin_orbit_eV": 0.0, "magnetic_order": "antiferromagnetic"}, "notes_on_the_results": {"notes": ["The bands touch, cross or nearly do, so any gap is under 0.05 eV.", "The band edges aren't followed once the gap has closed, so how far the bands overlap or have crossed is unknown.", "The remaining notes are on the crystal's structure and ground state.", "The ground state's Fermi level lies about 0.2 eV below a gap of about 3.2 eV, with 2 holes between them for every 24 atoms.", "The crystal comes out as a metal with its U, which suits insulators: a U favours moments, and an order of charges or orbitals that would open a gap can be missed."]}, "run_times": {"this_property": ["HSE06 single point with band energies, 2 runs (24 atoms, 24 k-points, bands at 7 k-points, spin-polarised): 96 s to 2.9 min each on 32 vCPUs (Intel Xeon).", "PBEsol+U single point, 2 runs (24 atoms, 4 k-points, spin-polarised): 16 to 22 s each on 4 vCPUs (Intel Xeon).", "PBEsol+U search for the lowest filling of the orbitals (24 atoms, 4 k-points, spin-polarised, light settings): 34 s on 4 vCPUs (Intel Xeon).", "Together these used 2.5 vCPU-hours."]}}